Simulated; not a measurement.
{"formula": "MnCoB", "space_group": "Pmma", "property": "electric field gradients and quadrupole couplings", "method": {"name": "r²SCAN", "program": "dft", "known_error": "In our tests on 74 crystals, none a known magnet or with a U, 83 quadrupole couplings lay typically 10% from the measured ones, but small ones can be far off, and in four salts with nearly degenerate d orbitals Fe's Mössbauer splittings were mostly 1.6 to 3 times too large."}, "notes": ["The gradients are for atoms at rest. Vzz is the tensor's principal value of largest size. A coupling is the size of eQVzz/h, for the isotope's tabulated quadrupole moment Q (Stone, IAEA, INDC(NDS)-0833, 2021). A site's number counts its element's sites in the structure's order.", "The gradients are those of the magnetic state, whose order, uneven filling of the orbitals or slight distortion can give a site a gradient or an asymmetry that the structure's symmetry forbids. Where it makes a site's atoms differ, the largest is given. An NQR line leaves out the hyperfine field of that order, which would split it.", "The remaining notes are on the crystal's structure and ground state.", "r²SCAN can give a metal moments that are too large, or that the real one lacks, and can choose the wrong order."], "values": {"sites": {"Mn1": {"Vzz_1e21_V_per_m2": 2.39, "asymmetry": 0.71, "isotope": "55Mn", "quadrupole_coupling_size_MHz": 19.1, "highest_NQR_line_MHz": 5.31}, "Mn2": {"Vzz_1e21_V_per_m2": 0.47, "asymmetry": 0.06, "isotope": "55Mn", "quadrupole_coupling_size_MHz": 3.74, "highest_NQR_line_MHz": 1.12}, "Co1": {"Vzz_1e21_V_per_m2": 4.09, "asymmetry": 0.11, "isotope": "59Co", "quadrupole_coupling_size_MHz": 41.6, "highest_NQR_line_MHz": 8.89}, "Co2": {"Vzz_1e21_V_per_m2": 3.93, "asymmetry": 0.73, "isotope": "59Co", "quadrupole_coupling_size_MHz": 39.9, "highest_NQR_line_MHz": 8.08}, "B1": {"Vzz_1e21_V_per_m2": -0.14, "asymmetry": 0.12, "Vzz_axis": "along b", "isotope": "11B", "quadrupole_coupling_size_MHz": 0.133, "highest_NQR_line_MHz": 0.067}, "B2": {"Vzz_1e21_V_per_m2": -0.25, "asymmetry": 0.64, "Vzz_axis": "at 87° to its shortest bond (to B)", "isotope": "11B", "quadrupole_coupling_size_MHz": 0.249, "highest_NQR_line_MHz": 0.133}}}, "structure": {"cell": {"a": 9.985, "b": 2.904, "c": 5.754}, "sites": [["Mn", "2e", 0.25, 0, 0.1522], ["Mn", "4i", 0.047, 0, 0.7706], ["Co", "2f", 0.25, 0.5, 0.8062], ["Co", "4j", 0.1226, 0.5, 0.4281], ["B", "2e", 0.25, 0, 0.5525], ["B", "4j", 0.0865, 0.5, 0.0546]], "relaxed_in": "r²SCAN", "starting_structure": "a calculated one from the Alexandria database"}, "ground_state": {"method": "r²SCAN", "program": "dft", "energy_above_hull_meV_per_atom": 0, "magnetic_order": "ferromagnetic"}, "notes_on_the_results": {"notes": ["By Löwdin's projections, B1's p orbital along the axis of Vzz holds 0.94 electrons, and the two across it 1.00 each on average; B2's p orbital along the axis of Vzz holds 1.02 electrons, and the two across it 0.93 each on average. These counts move charge from anions to cations, so they compare only between sites with like neighbours, and to about 0.03 electron. In our tests an imbalance of under 0.2 electron followed the gradient poorly.", "At Mn1, Mn2, Co1 and Co2, a coarser mesh of k-points may change the gradient by up to a quarter, or by 0.04 × 10²¹ V/m² where it is small."]}, "run_times": {"this_property": ["r²SCAN single point with electric field gradients, 2 runs (18 atoms, spin-polarised): 35 s (546 k-points) and 83 s (1,170 k-points) on 16 vCPUs (AMD EPYC).", "r²SCAN single point (18 atoms, 546 k-points, spin-polarised): 62 s on 16 vCPUs (AMD EPYC).", "Together these used 48 vCPU-minutes."]}}